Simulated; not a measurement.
{"formula": "HfNi4Cu", "space_group": "F-43m", "property": "plasma frequency and Fermi velocity", "method": {"name": "r²SCAN", "program": "The DFT code and BoltzTraP2 26.3.1", "known_error": "In our tests on 28 metals, its plasma frequencies missed the measured ones by 13% in the median and were mostly too high, most of all in the magnets Fe and FeSn, at 1.7 and 2.6 times the measured."}, "notes": ["BoltzTraP2 interpolated the bands from 104 irreducible k-points. The sums over the Fermi surface are at 300 K, without spin–orbit coupling. The plasma frequency is Drude's, unscreened. All electrons are taken to have one mean free path λ, which isn't calculated. Correlations that make electrons heavier are left out."], "structure": {"cell": {"a": 6.64}, "sites": [["Hf", "4a", 0, 0, 0], ["Ni", "16e", 0.624, 0.624, 0.624], ["Cu", "4c", 0.25, 0.25, 0.25]], "relaxed_in": "r²SCAN", "starting_structure": "a calculated one from the Open Quantum Materials Database"}, "values": {"plasma_frequency_eV": 3.94, "rms_fermi_velocity_1e5_m_per_s": 3.51, "resistivity_times_mean_free_path_1e-16_ohm_m2": 11.4}, "ground_state": {"method": "r²SCAN", "program": "dft", "energy_above_hull_meV_per_atom": 0, "magnetic_order": "none"}, "notes_on_the_results": {"notes": ["On their own k-mesh, these sums have 0.59 states per eV and atom at the Fermi level."]}, "run_times": {"this_property": ["r²SCAN single point with band energies, 3 runs (6 atoms, 9×9×9 k-mesh): from 12 s (bands at 45 k-points) to 23 s (bands at 320 k-points) on 4 vCPUs (AMD EPYC), summing to 49 s.", "BoltzTraP2, band interpolation and Boltzmann transport, 2 runs (6 atoms, 6 bands): 4 s (104 irreducible k-points) and 5 s (45 irreducible k-points) on 4 vCPUs (AMD EPYC).", "Together these used 3.9 vCPU-minutes."]}}